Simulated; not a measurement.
{"material": "R-3m Sb(01-15) on R-3c GaF₃(0001)", "family": "metals on semiconductors and insulators", "design": {"substrate": "GaF3", "film": "Sb", "fit": 1}, "method": "One abrupt interface between two stoichiometric slabs in vacuum, at 0 K, with the film strained to the substrate. Indices are on the axes of each space group's standard setting. Each crystal was relaxed beforehand in r²SCAN+rVV10 in VASP. The learned potential PET-MAD ranked its faces and endings, and with D3 chose the arrangement, and but for magnetic metals and some other magnets set the film's thinning and inner displacements and each slab's far face, which DFT holds as they are. r²SCAN+rVV10 in our DFT code (PAW, 480 eV, dipole correction) relaxed up to 6 Å on each side of the interface, and the same atoms of each slab alone, for up to three pairs of endings. The values are those of the pair with the highest work of separation less the cost of its two cuts, which is the potential's less what the bare slabs gain in DFT. Band edges are those of the unstrained bulk crystals in HSE06, plus any spin–orbit shift from r²SCAN in VASP, lined up by the atoms' potentials in each slab's middle, and followed to the interface along any field there.", "check_against_measurements": {"summary": "The barriers were compared with published measurements on 249 pairs, whatever face was measured and with a pair's two barriers related by its measured gap, and were 0.45 eV off for electrons and 0.53 for holes (root mean square), with the largest misses on wide gaps. Their differences between two substrates under one metal beat predicting none, though for electrons only narrowly without the gaps of over 5 eV, but those between two metals on one substrate didn't: they were 0.44 eV off against 0.38, though 70% of those measured at 0.2 eV or more had the right sign. The works were compared with those of 62 pairs, mostly from liquid drops on ceramics or glass and then raised by 28% (the median by which the solid metals' calculated surface energies exceed their liquids' measured surface tensions), and were 0.76 J/m² too high on average, most of all on nitrides, SiC and diamond, and their differences were worse than predicting none (1.04 against 0.54 J/m²). The dipole is unchecked. Where two metals' barriers were calculated to differ by 0.65 eV or more, the measured difference was typically a third of that, so a ranking of metals is the calculation's, and may not hold in real contacts. The 25 electron barriers that were calculated at 0.6 eV or less, with 1.5 eV or more for holes, were 0.5 eV too low on average. About a fifth of the library was added after this comparison: most of its magnets, ordered alloys and semimetals, every crystal of over 24 atoms, and those with Pr, Nd or a noble gas. Eleven electron barriers with those metals, seven of them Cr's, were then 0.77 eV off, or 0.43 without Cr on BN, which was 2.2 eV too low. Three more were stopped unfinished.", "properties": {"electron barrier": {"bar": "missed, with an error in a change of substrate of 0.63 eV, against a bar of 0.40 and 1.31 for predicting no change", "least_change_taken_as_resolved": "0.65 eV"}, "hole barrier": {"bar": "missed, with an error in a change of substrate of 0.80 eV, against a bar of 0.40 and 1.71 for predicting no change", "least_change_taken_as_resolved": "0.8 eV"}}, "failed": {"a barrier's change between two metals on one substrate": "an error of 0.44 eV, against a bar of 0.40 and 0.38 for predicting no change", "work of separation": "an error in a change of 1.04 J/m², against a bar of 0.45 and 0.54 for predicting no change"}}, "known_limit": "Against measurements of liquid metals on crystals with a gap, this method's works of separation did worse than predicting no change. They are those of ideal, clean faces, and can be many times the measured ones, above all on diamond, SiC and nitrides. Our DFT code often warns that a k-mesh, which is shifted off Γ, lacks the crystal's symmetry. For 107 bulk crystals with that warning, the HSE06 gaps were within 0.1 eV of VASP's. Its effect on the slabs is untested.", "warnings": ["Nothing tests how far the two crystals would react in time, or whether this interface could be grown. Other faces, endings or oxygen contents can give very different values."], "caution": "Some of these results are doubtful; see the notes after them.", "substrate": {"formula": "GaF3", "space_group": "R-3c", "lattice_lengths_A": [4.829, 4.829, 13.186], "face": "(0001)", "cells_in_the_ending": 2, "outer_planes_before_relaxing": "F, Ga at 1.1 Å, F₅ at 2.2 Å", "on_the_relaxed_bare_face": "each element's outermost atom lies at a depth of 0.0 Å for F and 1.7 Å for Ga", "hse06_gap_eV": 7.76, "r2scan_rvv10_gap_without_spin_orbit_coupling_eV": 6.19, "spin_orbit_coupling_included": true, "bare_ionisation_energy_eV": 13.48, "bare_electron_affinity_eV": 5.71}, "film": {"formula": "Sb", "space_group": "R-3m", "lattice_lengths_A": [4.33, 4.33, 11.337], "face": "(01-15)", "cells_in_the_ending": 1, "outer_planes_before_relaxing": "Sb, Sb at 0.7 Å, Sb at 1.9 Å, Sb at 2.6 Å", "note": "The lattice lengths are the unstrained crystal's, and the bare levels the strained film's.", "bare_work_function_eV": 4.18}, "fit": "4 cells of Sb(01-15) on 6 of GaF₃(0001), with [2-1-10] along [1-100], in 121.2 Å² and 264 atoms; the film is strained by −0.8% and −3.4% in the plane and +0.5% along its normal", "values": {"electron_barrier_eV": 1.93, "hole_barrier_eV": 5.83, "work_of_separation_J_per_m2": 0.33, "shortest_distance_across_A": 2.58, "interface_dipole_eV": -3.47}, "standard_errors": {"electron_barrier_eV": 0.1, "hole_barrier_eV": 0.1, "interface_dipole_eV": 0.1}, "definitions": {"electron_barrier_eV": "The substrate's conduction edge less the Fermi level.", "hole_barrier_eV": "The Fermi level less the substrate's valence edge.", "work_of_separation_J_per_m2": "The energy to part the interface into two relaxed slabs, with the film still strained.", "shortest_distance_across_A": "The shortest distance between an atom of the substrate and one of the film.", "interface_dipole_eV": "How far joining raises the film's levels against the substrate's, from where a common vacuum level puts them.", "standard_errors": "Rough allowances for tied endings, a field in a slab, charge in r²SCAN's bands or a semimetal's gap on the k-mesh. They aren't statistical, and leave out the method's own error."}, "search": ["the learned potential PET-MAD, with D3's dispersion, relaxed 64 placings of 2 pairs of endings, and has a work of separation of 0.40 J/m² for this one", "GaF₃(0001) is made neutral by a partly filled outer plane, and ends, before relaxing and in 2 cells of its face, in F, Ga at 1.1 Å, F₅ at 2.2 Å", "Sb ends, before relaxing and in one cell of its face, in Sb, Sb at 0.7 Å, Sb at 1.9 Å, Sb at 2.6 Å"], "other_endings": ["in the same DFT with GaF₃ ending in F₃, Ga₂ at 1.1 Å, F₆ at 2.2 Å, which ranks 0.22 J/m² behind: electron barrier 0.22 eV, hole barrier 7.54 eV, dipole −2.16 eV and work of separation 0.25 J/m², with a bare ionisation energy of 13.87 eV for GaF₃ and Sb–F nearest across (its joined cell's furthest atom, of F, moved 2.09 Å; less sure, for charge in r²SCAN's own bands, a rearranged joined cell and a rearranged bare slab)"], "bonding": "shortest distance across 2.58 Å (Sb–Ga, the film's atom first); contacts within 1.17 times their covalent radii and 0.7 Å of both atoms' shortest: Sb–Ga 1.7 per nm² at 2.58–2.61 Å", "structure": {"cell_A": [[-7.244, -4.182, 0.0], [7.244, -12.546, 0.0], [0.0, 0.0, 48.0]], "symbols": "F Ga F F F F F Ga Ga F F F F F F Ga Ga F F F F F F Ga Ga F F F F F F Ga Ga F F F F F F Ga Ga F F F F F F Ga Ga F F F F F F Ga Ga F F F F F F Ga Ga F F F F F Ga F F Ga F F F F F Ga Ga F F F F F F Ga Ga F F F F F F Ga Ga F F F F F F Ga Ga F F F F F F Ga Ga F F F F F F Ga Ga F F F F F F Ga Ga F F F F F F Ga Ga F F F F F Ga F F Ga F F F F F Ga Ga F F F F F F Ga Ga F F F F F F Ga Ga F F F F F F Ga Ga F F F F F F Ga Ga F F F F F F Ga Ga F F F F F F Ga Ga F F F F F F Ga Ga F F F F F Ga F Sb Sb Sb Sb Sb Sb Sb Sb Sb Sb Sb Sb Sb Sb Sb Sb Sb Sb Sb Sb Sb Sb Sb Sb Sb Sb Sb Sb Sb Sb Sb Sb Sb Sb Sb Sb Sb Sb Sb Sb Sb Sb Sb Sb Sb Sb Sb Sb", "substrate_atoms": 216, "positions_from_the_learned_potential_A": [[2.07, -6.61, 7.42], [1.89, -6.74, 9.13], [1.73, -5.18, 10.13], [1.7, -8.41, 9.87], [-0.04, -6.67, 9.59], [-1.46, -9.32, 9.67], [3.67, -6.7, 9.87], [2.44, -9.67, 11.02], [-2.45, -9.83, 10.98], [0.85, -9.62, 12.02], [0.66, -6.94, 12.09], [3.22, -8.44, 12.23], [-3.91, -9.61, 12.13], [-1.76, -11.25, 11.99], [-1.58, -8.51, 12.13], [-0.02, -8.36, 13.16], [2.41, -4.17, 13.22], [3.97, -7.07, 14.3], [1.77, -5.58, 14.29], [1.5, -8.22, 14.28], [-0.89, -7.1, 14.28], [-0.63, -9.77, 14.26], [-3.3, -8.23, 14.29], [2.41, -6.97, 15.39], [0.0, -11.15, 15.39], [0.88, -6.84, 16.48], [3.07, -8.36, 16.48], [-3.95, -9.89, 16.48], [-1.54, -11.02, 16.48], [-1.76, -8.36, 16.48], [0.88, -9.89, 16.48], [2.41, -9.76, 17.58], [-2.41, -9.76, 17.58], [-3.29, -8.49, 18.68], [-3.07, -11.15, 18.68], [1.54, -5.45, 18.68], [1.54, -8.49, 18.68], [-0.66, -6.97, 18.68], [-0.88, -9.63, 18.68], [-4.83, -8.36, 19.78], [0.0, -8.36, 19.78], [3.29, -8.24, 20.88], [3.07, -5.58, 20.88], [-1.54, -11.28, 20.88], [-1.54, -8.24, 20.88], [0.66, -9.76, 20.88], [0.88, -7.1, 20.88], [2.41, -6.97, 21.98], [-2.41, -6.97, 21.98], [-0.9, -9.86, 23.08], [-3.09, -8.32, 23.15], [-3.32, -10.97, 23.13], [1.55, -5.69, 23.07], [1.81, -8.36, 23.17], [-0.87, -6.88, 23.07], [-2.42, -9.71, 24.18], [2.47, -9.79, 24.24], [-4.01, -9.56, 25.37], [-1.68, -11.08, 25.24], [-1.51, -8.5, 25.33], [0.94, -9.67, 25.44], [0.66, -6.94, 25.24], [3.41, -8.5, 25.29], [-2.2, -12.52, 26.31], [0.09, -8.32, 26.34], [-0.75, -8.34, 27.88], [-3.95, -8.78, 27.8], [-3.0, -11.14, 27.41], [1.15, -5.49, 27.31], [1.75, -8.01, 27.35], [2.59, -6.44, 27.91], [2.6, -6.7, 29.66], [-0.35, -2.43, 7.42], [-0.53, -2.56, 9.13], [-0.69, -1.0, 10.13], [-0.72, -4.22, 9.87], [-2.45, -2.49, 9.59], [-3.87, -5.14, 9.67], [1.26, -2.51, 9.87], [0.03, -5.49, 11.02], [-4.86, -5.65, 10.98], [-1.56, -5.44, 12.02], [-1.76, -2.75, 12.09], [0.8, -4.25, 12.23], [-6.32, -5.43, 12.13], [-4.18, -7.06, 11.99], [-4.0, -4.33, 12.13], [-2.43, -4.17, 13.16], [7.24, -12.54, 13.22], [1.55, -2.89, 14.3], [-0.65, -1.4, 14.29], [-0.91, -4.04, 14.28], [-3.31, -2.92, 14.28], [-3.04, -5.59, 14.26], [-5.72, -4.04, 14.29], [0.0, -2.79, 15.39], [-2.41, -6.97, 15.39], [-1.54, -2.66, 16.48], [0.66, -4.18, 16.48], [-6.37, -5.7, 16.48], [-3.95, -6.84, 16.48], [-4.17, -4.18, 16.48], [-1.54, -5.7, 16.48], [0.0, -5.58, 17.58], [-4.83, -5.58, 17.58], [-5.71, -4.31, 18.68], [-5.49, -6.97, 18.68], [-0.88, -1.27, 18.68], [-0.88, -4.31, 18.68], [-3.07, -2.79, 18.68], [-3.29, -5.45, 18.68], [0.0, -16.73, 19.78], [-2.41, -4.18, 19.78], [0.88, -4.05, 20.88], [0.66, -1.39, 20.88], [-3.95, -7.1, 20.88], [-3.95, -4.05, 20.88], [-1.76, -5.58, 20.88], [-1.54, -2.92, 20.88], [0.0, -2.79, 21.98], [-4.83, -2.79, 21.98], [-3.31, -5.72, 23.12], [-5.52, -4.18, 23.05], [1.53, -2.7, 23.09], [-0.89, -1.6, 23.15], [-0.71, -4.2, 23.05], [-3.3, -2.66, 23.11], [-4.89, -5.56, 24.13], [-0.0, -5.58, 24.08], [-6.38, -5.44, 25.27], [-4.18, -6.9, 25.35], [-4.03, -4.25, 25.2], [-1.51, -5.58, 25.26], [-1.9, -2.82, 25.42], [0.78, -4.22, 25.16], [2.22, -4.04, 26.33], [-2.5, -4.38, 26.22], [-3.24, -5.38, 27.49], [-5.92, -4.16, 27.67], [1.31, -2.85, 27.45], [-0.87, -1.28, 27.4], [-1.09, -4.09, 27.5], [-0.38, -2.65, 28.41], [-1.9, -2.5, 29.52], [4.48, -10.79, 7.42], [4.3, -10.92, 9.13], [4.14, -9.36, 10.13], [4.11, -12.59, 9.87], [2.38, -10.85, 9.59], [0.96, -13.5, 9.67], [6.08, -10.88, 9.87], [4.86, -13.85, 11.02], [-0.03, -14.02, 10.98], [3.27, -13.8, 12.02], [3.07, -11.12, 12.09], [5.63, -12.62, 12.23], [-1.49, -13.79, 12.13], [0.65, -15.43, 11.99], [0.83, -12.69, 12.13], [2.39, -12.54, 13.16], [4.82, -8.36, 13.22], [6.38, -11.25, 14.3], [4.18, -9.76, 14.29], [3.92, -12.4, 14.28], [1.52, -11.29, 14.28], [1.79, -13.95, 14.26], [-0.89, -12.41, 14.29], [4.83, -11.15, 15.39], [-4.83, -2.79, 15.39], [3.29, -11.02, 16.48], [5.49, -12.55, 16.48], [-1.54, -14.07, 16.48], [0.88, -15.21, 16.48], [0.66, -12.55, 16.48], [3.29, -14.07, 16.48], [-2.41, -1.39, 17.58], [0.0, -13.94, 17.58], [-0.88, -12.67, 18.68], [-0.66, -15.33, 18.68], [3.95, -9.63, 18.68], [3.95, -12.67, 18.68], [1.76, -11.15, 18.68], [1.54, -13.81, 18.68], [-2.41, -12.55, 19.78], [2.41, -12.55, 19.78], [5.71, -12.42, 20.88], [5.49, -9.76, 20.88], [0.88, -15.46, 20.88], [0.88, -12.42, 20.88], [3.07, -13.94, 20.88], [3.29, -11.28, 20.88], [4.83, -11.15, 21.98], [0.0, -11.15, 21.98], [1.56, -14.04, 23.06], [-0.65, -12.53, 23.09], [-0.86, -15.2, 23.06], [3.96, -9.91, 23.11], [4.18, -12.54, 23.09], [1.5, -10.98, 23.15], [0.04, -13.94, 24.13], [4.8, -13.92, 24.21], [-1.5, -13.86, 25.23], [0.71, -15.29, 25.26], [0.84, -12.66, 25.29], [3.22, -13.87, 25.25], [3.04, -11.22, 25.37], [5.77, -12.68, 25.24], [0.09, -16.63, 26.4], [2.32, -12.71, 26.47], [1.61, -13.77, 27.7], [-0.82, -12.41, 27.52], [6.19, -11.23, 27.38], [4.17, -9.53, 27.49], [4.1, -12.89, 27.34], [4.46, -11.28, 28.08], [2.42, -11.27, 27.84], [-2.67, -5.92, 40.58], [-5.39, -5.4, 39.87], [-2.97, -9.57, 38.7], [-2.07, -6.96, 37.97], [-5.05, -5.97, 36.95], [-4.14, -3.37, 36.13], [-1.63, -7.7, 34.76], [-4.32, -7.14, 33.88], [-3.75, -4.01, 32.7], [-0.94, -8.9, 32.25], [-3.73, -7.8, 31.06], [-3.09, -5.13, 30.11], [2.76, -11.15, 40.58], [0.04, -10.62, 39.87], [2.46, -14.8, 38.7], [3.36, -12.19, 37.97], [0.38, -11.2, 36.95], [1.3, -8.59, 36.13], [3.76, -12.9, 34.58], [1.07, -12.4, 33.67], [1.78, -9.31, 32.93], [4.43, -13.94, 31.96], [1.36, -12.91, 30.72], [2.03, -10.13, 30.21], [0.95, -3.83, 40.58], [-1.77, -3.3, 39.87], [0.65, -7.48, 38.7], [1.55, -4.87, 37.97], [-1.43, -3.88, 36.95], [-0.52, -1.28, 36.13], [1.97, -5.53, 34.79], [-0.75, -5.09, 33.91], [-0.14, -1.9, 32.88], [2.6, -6.66, 32.27], [-0.42, -5.82, 31.07], [0.78, -3.29, 30.62], [-0.86, -13.24, 40.58], [3.66, -8.53, 39.87], [6.08, -12.71, 38.7], [-0.26, -14.28, 37.97], [4.01, -9.11, 36.95], [-2.33, -10.69, 36.13], [0.17, -14.97, 34.59], [4.65, -10.21, 34.17], [-1.91, -11.54, 32.73], [0.76, -16.04, 31.99], [4.82, -10.79, 30.62], [-1.37, -12.35, 29.94]], "relaxed_positions_A": [[2.07, -6.61, 7.42], [1.89, -6.74, 9.13], [1.73, -5.18, 10.13], [1.7, -8.41, 9.87], [-0.04, -6.67, 9.59], [-1.46, -9.32, 9.67], [3.67, -6.7, 9.87], [2.44, -9.67, 11.02], [-2.45, -9.83, 10.98], [0.85, -9.62, 12.02], [0.66, -6.94, 12.09], [3.22, -8.44, 12.23], [-3.91, -9.61, 12.13], [-1.76, -11.25, 11.99], [-1.58, -8.51, 12.13], [-0.02, -8.36, 13.16], [2.41, -4.17, 13.22], [3.97, -7.07, 14.3], [1.77, -5.58, 14.29], [1.5, -8.22, 14.28], [-0.89, -7.1, 14.28], [-0.63, -9.77, 14.26], [-3.3, -8.23, 14.29], [2.41, -6.97, 15.39], [0.0, -11.15, 15.39], [0.88, -6.84, 16.48], [3.07, -8.36, 16.48], [-3.95, -9.89, 16.48], [-1.54, -11.02, 16.48], [-1.76, -8.36, 16.48], [0.88, -9.89, 16.48], [2.41, -9.76, 17.58], [-2.41, -9.76, 17.58], [-3.29, -8.49, 18.68], [-3.07, -11.15, 18.68], [1.54, -5.45, 18.68], [1.54, -8.49, 18.68], [-0.66, -6.97, 18.68], [-0.88, -9.63, 18.68], [-4.83, -8.36, 19.78], [0.0, -8.36, 19.78], [3.29, -8.24, 20.88], [3.07, -5.58, 20.88], [-1.54, -11.28, 20.88], [-1.54, -8.24, 20.88], [0.66, -9.76, 20.88], [0.88, -7.1, 20.88], [2.41, -6.97, 21.98], [-2.41, -6.97, 21.98], [-0.91, -9.87, 23.05], [-3.08, -8.33, 23.11], [-3.32, -10.96, 23.1], [1.53, -5.69, 23.05], [1.81, -8.35, 23.14], [-0.87, -6.86, 23.05], [-2.43, -9.72, 24.19], [2.48, -9.79, 24.24], [-4.01, -9.53, 25.33], [-1.7, -11.1, 25.2], [-1.49, -8.5, 25.29], [0.94, -9.66, 25.4], [0.66, -6.95, 25.21], [3.43, -8.52, 25.26], [-2.18, -12.54, 26.32], [0.1, -8.32, 26.33], [-0.78, -8.3, 27.84], [-3.92, -8.81, 27.77], [-3.02, -11.16, 27.38], [1.16, -5.52, 27.26], [1.73, -8.01, 27.34], [2.59, -6.46, 27.93], [2.57, -6.72, 29.67], [-0.35, -2.43, 7.42], [-0.53, -2.56, 9.13], [-0.69, -1.0, 10.13], [-0.72, -4.22, 9.87], [-2.45, -2.49, 9.59], [-3.87, -5.14, 9.67], [1.26, -2.51, 9.87], [0.03, -5.49, 11.02], [-4.86, -5.65, 10.98], [-1.56, -5.44, 12.02], [-1.76, -2.75, 12.09], [0.8, -4.25, 12.23], [-6.32, -5.43, 12.13], [-4.18, -7.06, 11.99], [-4.0, -4.33, 12.13], [-2.43, -4.17, 13.16], [7.24, -12.54, 13.22], [1.55, -2.89, 14.3], [-0.65, -1.4, 14.29], [-0.91, -4.04, 14.28], [-3.31, -2.92, 14.28], [-3.04, -5.59, 14.26], [-5.72, -4.04, 14.29], [0.0, -2.79, 15.39], [-2.41, -6.97, 15.39], [-1.54, -2.66, 16.48], [0.66, -4.18, 16.48], [-6.37, -5.7, 16.48], [-3.95, -6.84, 16.48], [-4.17, -4.18, 16.48], [-1.54, -5.7, 16.48], [0.0, -5.58, 17.58], [-4.83, -5.58, 17.58], [-5.71, -4.31, 18.68], [-5.49, -6.97, 18.68], [-0.88, -1.27, 18.68], [-0.88, -4.31, 18.68], [-3.07, -2.79, 18.68], [-3.29, -5.45, 18.68], [0.0, -16.73, 19.78], [-2.41, -4.18, 19.78], [0.88, -4.05, 20.88], [0.66, -1.39, 20.88], [-3.95, -7.1, 20.88], [-3.95, -4.05, 20.88], [-1.76, -5.58, 20.88], [-1.54, -2.92, 20.88], [0.0, -2.79, 21.98], [-4.83, -2.79, 21.98], [-3.31, -5.74, 23.11], [-5.51, -4.19, 23.04], [1.53, -2.68, 23.07], [-0.9, -1.61, 23.13], [-0.7, -4.2, 23.04], [-3.29, -2.66, 23.07], [-4.89, -5.57, 24.15], [-0.01, -5.57, 24.09], [-6.38, -5.44, 25.25], [-4.21, -6.92, 25.34], [-4.01, -4.27, 25.19], [-1.52, -5.57, 25.24], [-1.9, -2.84, 25.4], [0.79, -4.21, 25.15], [2.21, -4.05, 26.36], [-2.49, -4.38, 26.26], [-3.25, -5.41, 27.48], [-5.88, -4.17, 27.62], [1.3, -2.87, 27.48], [-0.83, -1.32, 27.36], [-1.08, -4.07, 27.49], [-0.4, -2.65, 28.48], [-1.95, -2.45, 29.46], [4.48, -10.79, 7.42], [4.3, -10.92, 9.13], [4.14, -9.36, 10.13], [4.11, -12.59, 9.87], [2.38, -10.85, 9.59], [0.96, -13.5, 9.67], [6.08, -10.88, 9.87], [4.86, -13.85, 11.02], [-0.03, -14.02, 10.98], [3.27, -13.8, 12.02], [3.07, -11.12, 12.09], [5.63, -12.62, 12.23], [-1.49, -13.79, 12.13], [0.65, -15.43, 11.99], [0.83, -12.69, 12.13], [2.39, -12.54, 13.16], [4.82, -8.36, 13.22], [6.38, -11.25, 14.3], [4.18, -9.76, 14.29], [3.92, -12.4, 14.28], [1.52, -11.29, 14.28], [1.79, -13.95, 14.26], [-0.89, -12.41, 14.29], [4.83, -11.15, 15.39], [-4.83, -2.79, 15.39], [3.29, -11.02, 16.48], [5.49, -12.55, 16.48], [-1.54, -14.07, 16.48], [0.88, -15.21, 16.48], [0.66, -12.55, 16.48], [3.29, -14.07, 16.48], [-2.41, -1.39, 17.58], [0.0, -13.94, 17.58], [-0.88, -12.67, 18.68], [-0.66, -15.33, 18.68], [3.95, -9.63, 18.68], [3.95, -12.67, 18.68], [1.76, -11.15, 18.68], [1.54, -13.81, 18.68], [-2.41, -12.55, 19.78], [2.41, -12.55, 19.78], [5.71, -12.42, 20.88], [5.49, -9.76, 20.88], [0.88, -15.46, 20.88], [0.88, -12.42, 20.88], [3.07, -13.94, 20.88], [3.29, -11.28, 20.88], [4.83, -11.15, 21.98], [0.0, -11.15, 21.98], [1.55, -14.05, 23.03], [-0.64, -12.54, 23.06], [-0.85, -15.19, 23.03], [3.96, -9.91, 23.08], [4.2, -12.55, 23.07], [1.51, -10.97, 23.11], [0.04, -13.94, 24.14], [4.8, -13.93, 24.22], [-1.51, -13.86, 25.19], [0.7, -15.31, 25.23], [0.87, -12.64, 25.25], [3.22, -13.85, 25.2], [3.05, -11.23, 25.31], [5.78, -12.69, 25.22], [0.07, -16.63, 26.41], [2.34, -12.69, 26.46], [1.65, -13.87, 27.58], [-0.78, -12.38, 27.44], [6.19, -11.25, 27.4], [4.17, -9.57, 27.46], [4.13, -12.86, 27.28], [4.45, -11.28, 28.15], [2.37, -11.31, 27.8], [-2.74, -5.93, 40.68], [-5.47, -5.4, 39.98], [-3.05, -9.58, 38.81], [-2.15, -6.97, 38.08], [-5.12, -5.98, 37.06], [-4.21, -3.37, 36.24], [-1.71, -7.71, 34.86], [-4.39, -7.17, 33.98], [-3.81, -4.04, 32.9], [-1.01, -8.92, 32.38], [-3.79, -7.81, 31.1], [-3.17, -5.12, 30.28], [2.69, -11.16, 40.68], [-0.03, -10.63, 39.98], [2.38, -14.81, 38.81], [3.29, -12.19, 38.08], [0.31, -11.21, 37.06], [1.22, -8.6, 36.24], [3.71, -12.95, 34.71], [1.01, -12.42, 33.83], [1.71, -9.33, 33.07], [4.38, -14.0, 32.1], [1.27, -12.92, 30.89], [1.97, -10.17, 30.34], [0.88, -3.84, 40.68], [-1.84, -3.31, 39.98], [0.57, -7.49, 38.81], [1.48, -4.88, 38.08], [-1.5, -3.89, 37.06], [-0.59, -1.28, 36.24], [1.89, -5.54, 34.89], [-0.81, -5.11, 34.0], [-0.21, -1.95, 33.04], [2.53, -6.7, 32.38], [-0.49, -5.86, 31.1], [0.7, -3.32, 30.72], [-0.93, -13.25, 40.68], [3.59, -8.54, 39.98], [6.01, -12.72, 38.81], [-0.33, -14.29, 38.08], [3.93, -9.11, 37.06], [-2.4, -10.69, 36.24], [0.09, -15.01, 34.73], [4.57, -10.24, 34.32], [-2.0, -11.55, 32.92], [0.71, -16.12, 32.15], [4.75, -10.8, 30.7], [-1.46, -12.33, 30.16]], "largest_force_eV_per_A": 0.138}, "notes_on_the_results": {"warnings": ["GaF₃'s bare levels, and so the dipole, are those of its partly filled plane, and may be far from a real surface's. So may the line-up, where the crystals hardly bond.", "Sb has few states at its Fermi level, which its faces, strain or doping can therefore move, and it's calculated without spin–orbit coupling. On this k-mesh its slab shows a gap of 0.21 eV, within which that level is unsure, and the standard errors allow half of it.", "The joined cell has rearranged, moving an atom of F in GaF₃ by 2.1 Å, and another search could end elsewhere.", "Alone, the slab of GaF₃ has rearranged, moving an atom of F by 1.5 Å. Its bare levels are that slab's, and the work is measured against it.", "The calculated cell of GaF₃ differs in shape from its measured one by over 5%, so the fit and the strains may not be the real crystal's."]}, "run_times": ["structure search with the learned potential PET-MAD and D3 (264 atoms): 1,614 s on 16 vCPUs (AMD EPYC).", "r²SCAN+rVV10 potentials and edges of a bulk crystal in our DFT code (8 atoms): 7 s on 16 vCPUs (AMD EPYC).", "HSE06 band edges of a bulk crystal in our DFT code (8 atoms): 15 s on 16 vCPUs (Intel Xeon).", "r²SCAN+rVV10 relaxation of a slab in our DFT code, 5 runs (48 to 264 atoms): 73 to 2,090 s each on 16 vCPUs (AMD EPYC).", "r²SCAN+rVV10 single point of a slab in our DFT code, 4 runs (216 to 264 atoms): 212 to 612 s each on 60 vCPUs (AMD EPYC).", "r²SCAN+rVV10 single point of a slab in our DFT code (48 atoms): 66 s on 16 vCPUs (AMD EPYC)."]}